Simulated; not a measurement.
{"formula": "Fe13Zn3", "space_group": "Amm2", "property": "magnetic ground state among collinear orders", "method": {"name": "r²SCAN", "program": "dft", "known_error": "On metals of V to Ni other than oxides and halides in our tests, it told rightly whether a magnet has a net moment or is an antiferromagnet in 82 of 96, made strong magnets' net moments 14% too large on average, and gave moments to 13 of 22 that have no magnetic order. Its competing phases and elements may have used any of our builds. Put on one zero, their energies agreed within 0.13 meV per atom in nine of ten, but about one magnetic run in fifty ended in another state."}, "notes": ["The moments are spins alone, and a site's is that within a sphere whose radius is about 0.4 of its atom's shortest bond.", "A label such as Fe1 counts that element's sites, in the structure's order.", "Moments that are too large can reverse the polarisation's sign, as they do in iron.", "r²SCAN puts the magnetic metals Cr, Fe and Co too low in energy beside many of their compounds, so one that has been made can seem unstable, most of all where that element is among its competing phases.", "In our tests r²SCAN made most magnetic metals' net moments too large, a few by over half. A weak moment can be several times too large, and even a large one may not be real."], "caution": "Some of these results are doubtful; see the notes after them.", "structure": {"cell": {"a": 5.863, "b": 8.115, "c": 8.114}, "sites": [["Fe", "2a", 0, 0, -0.0056], ["Fe", "2a", 0, 0, 0.4908], ["Fe", "2b", 0.5, 0, 0], ["Fe", "4c", 0.2469, 0, 0.2452], ["Fe", "4d", 0, 0.2458, 0.2402], ["Fe", "4e", 0.5, 0.2431, 0.2437], ["Fe", "8f", 0.2472, 0.247, 0.9937], ["Zn", "2b", 0.5, 0, 0.4927], ["Zn", "4c", 0.251, 0, 0.7448]], "relaxed_in": "r²SCAN", "starting_structure": "a calculated one from the Alexandria database"}, "values": {"magnetic_order": "ferromagnetic", "kind_of_order_is_decided_in_this_method": true, "net_moment_μB_per_formula_unit": 34.12, "magnetisation_T": 2.06, "site_moments_μB": {"Fe1": 2.8, "Fe2": 2.74, "Fe3": 2.87, "Fe4": 2.77, "Fe5": 2.84, "Fe6": 2.78, "Fe7": 2.75, "Zn1": -0.08, "Zn2": -0.09}, "spin_polarisation_at_fermi_level_percent": -50, "list_of_orders": [{"order": "parallel spins", "energy_meV_per_magnetic_atom": 0}, {"order": "spins opposed in all of the Fe2–Fe4 pairs at 2.46 Å, none of the Fe1–Fe7 pairs at 2.47 Å, none of the Fe3–Fe4 pairs at 2.48 Å and all of the Fe2–Fe7 pairs at 2.51 Å", "energy_meV_per_magnetic_atom": 87}, {"order": "spins opposed in none of the Fe2–Fe4 pairs at 2.46 Å, all of the Fe1–Fe7 pairs at 2.47 Å, none of the Fe3–Fe4 pairs at 2.48 Å and none of the Fe2–Fe7 pairs at 2.51 Å", "energy_meV_per_magnetic_atom": 92}]}, "ground_state": {"method": "r²SCAN", "program": "dft", "energy_above_hull_meV_per_atom": 26}, "notes_on_the_results": {"notes": ["By their coarse meshes of k-points, the list's energies can be several meV off.", "The polarisation is averaged over about 0.1 eV, and is negative since it favours the minority spin.", "This is the lowest state found from 48 collinear starts. The list's distances and energies, per Fe, are from rougher runs with fewer k-points, on the structure relaxed from parallel spins. The list leaves out further states, from +93 up."]}}